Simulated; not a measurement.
{"title": "A matched pair for the selective deposition of HfO₂: HfCl₄, with CF₃C₂H₄SH as the inhibitor, on Cu(111) and on SiO₂", "precursor": "HfCl₄ [hafnium tetrachloride]", "inhibitor": "CF₃C₂H₄SH [3,3,3-trifluoropropanethiol]", "series": ["Selective deposition: HfCl₄ [hafnium tetrachloride], after each inhibitor, on two surfaces. The first is bare Cu(111), and the second is amorphous SiO₂ with 4.1 OH per nm²"], "method": "Plane-wave PAW DFT, on periodic slabs. Learned potentials quenched any glass and proposed the poses and paths, and r²SCAN+rVV10 refined the lowest, so it gives the structures, bond lengths and charges. The other functionals' energies are single points on those structures, with hybrids only where the slab has a gap. A lower pose or path may exist, and only a few sorts of first reaction were searched. On a layer those were up to three sorts at what is left of the surface, and one attack on the inhibitor.", "known_errors": "Such calculations failed our test of whether they predict a measured selectivity. A kinetic rule, which we fixed beforehand, turned their energies into a call of growth on one surface, on the other, or with no selectivity. It was right for 22 of 50 published cases (44%), where always saying “no selectivity” is right for 25. Of the 25 selective cases it got 6 and had 3 backwards, and it called 9 of the other 25 selective. Where all the functionals agreed it was right for 19 of 38. On 24 further cases it got 11, as does that same guess. This tests the slabs, the energies and that rule together, and says nothing of any one energy's accuracy. The simpler comparisons of rates that are given here weren't tested themselves, and neither they nor the methods' agreement should be read as a forecast of whether or where a film grows. Each surface is one small, ideal patch, which is taken to stay as it is. A rate is that of the most reactive site that was found, however scarce, so a face with few such sites can seem as reactive as one with many. Steps, grain boundaries, dirt, later reactions, the precursor's decomposition in the gas and the growth of nuclei are left out, so a ratio of first steps' rates isn't a film's selectivity. This method's transition states missed our check against measurements: r²SCAN+rVV10 put 18 of 19, mostly of small molecules on silicon and metals, lower against the gas than experiments do, and was off by 0.38 eV on average (76% of their mean size, or 3.7 decades in a rate at 250 °C), and rev-vdW-DF2 by 0.30 eV (59%). A second check judged r²SCAN+rVV10's mean errors by pass marks that we fixed beforehand. Its measurements are mostly of small molecules, and its desorptions mostly of weakly bound ones, near 200 K. The 55 free-energy barriers to desorption from metals were 22% off, mostly too high, which passes, but is no better than guessing one value for all (rev-vdW-DF2 was 30% off, mostly too low, and misses). Without Au and Ag r²SCAN+rVV10's error is 32%, which would miss. The 31 on bare oxides and graphite were 18% off, which passes (rev-vdW-DF2 was 29% off, and misses). The 20 prefactors of desorption were 1.5 decades off, mostly too high, which only just passes, but is no better than guessing one value for all. The 16 free-energy barriers to a first reaction on metals were 26% off, mostly too low, which misses (rev-vdW-DF2 was 26% off, mostly too low, and misses). The 14 free-energy barriers to a layer's decomposition on metals were 51% off, mostly too high, which misses, and is no better than guessing one value for all (rev-vdW-DF2 was 50% off, and misses). The worst was four times too high, in a perfect layer that left its fragments no free site, and 3 more layers gave no value. The 10 chances that a precursor reacts at a collision were 4.2 decades off, too high in 8, which misses, and is no better than guessing one value for all (rev-vdW-DF2 was 4.0 decades off, too high in 8, and misses). About half of those references are our estimates from the dose that saturates a face, whereas the calculation is for its best site. The 12 chances that H₂ or CH₄ reacts at a collision with a metal were 1.6 decades off, too high in 12, which passes (rev-vdW-DF2 was 1.0 decades off, too high in 10, and passes). The 43 full layers' densities were 27% off, which misses. On metals the outcome was right for 42 of 43 molecules that react on heating, and 18 of 27 that leave whole, which misses. Another 5 of its slowest cases hadn't ended. No rate was checked for a precursor of Mo, Ru or Hf, on a native oxide, or for any precursor on a layer. The SiO₂ slab isn't in its lowest form. The values here count from the slab as it was prepared, unless they say otherwise.", "definitions": "Energies are electronic ones, in eV, with no zero-point term. A binding energy, a top and a reaction energy count from the surface and the molecule apart, and are negative where they lie lower. A reaction's top is its highest saddle, or what stands in for one, and its products may lie higher still. Its barrier is that top above the whole molecule's bound state, as it's given. No barrier was searched between that state and the gas or a path's start, so the desorption barrier is taken as the binding's size. A reaction's values are those of the site where its path was followed, and its product may lie lower at another. A table of the fastest reaction's rates takes each method's own fastest at each temperature. But on a layer each reaction's way in from the gas was followed too, and gives the top where it's the harder step. A layer's loss counts from the intact layer, with any co-reactant apart. It's that of one of the better-held molecules, so a weaker one may go sooner, and the last ones later. A method that has no value for it is given r²SCAN+rVV10's in the fates. Those and the uptakes are a freshly dosed layer's, before any co-reactant. A star marks what is bound to the surface, and ·H a molecule or ligand that has taken up a hydrogen.", "rates": {"about": "Rates are by transition-state theory, from each named method's energies on r²SCAN+rVV10's structures, with a value for each temperature. The spread is the range of the methods' logarithms. rev-vdW-DF2 and optB88-vdW are close kin, so their agreement shows little. Gases are ideal, with their translation, rigid rotation, symmetry number and spin. Calculated vibrations are r²SCAN+rVV10's harmonic ones, of the whole molecule and of the surface's light atoms that it engages. A small imaginary one counts as real, and any under 50 cm⁻¹ is raised to that. Vibrations from the clean face are r²SCAN+rVV10's harmonic ones for the same sort of state without the inhibitor, so they leave out any entropy that crowding takes. Estimated vibrations come from a rule of ours, which turns a gas's rigid motions into soft vibrations and is fitted to calculated ones, so their prefactors are only typical ones. On 919 calculated states, most of them outside that fit, it misses the free energy's thermal part by 12% on average (about 13-fold in a rate at 280 °C), and by far more with bulky ligands, so it's shifted to match a like calculated state where there is one. Every site is taken to cover 0.2 nm², to match the calculated one, to ignore its neighbours and to trap each molecule that strikes it while it's empty. Desorption follows from that by detailed balance. “At once” marks a constant over kT/h, about 10¹³ s⁻¹, where this theory fails and no spread is given. A reaction's rate is how fast an unreacted site is converted for good, if that were its only reaction. A product can fall back until its by-product leaves, or until a further step uses it up, which is assumed to take a second. Only the time that a site spends unreacted is counted, so a rate can exceed that step's. A layer's group that leaves as a molecule counts as lost only once it's in the gas. An H atom that splits off an arriving molecule on a metal is assumed not to return. The rate includes the wait for a molecule, so it can't exceed the collisions, and methods that all reach that limit may still differ on the barrier. Tunnelling, other conformers and a weakly bound molecule's free gliding are left out, so the spread isn't the whole error. These are single steps on an ideal face, and not rates of growth.", "celsius": [150, 250, 350], "pressures_Pa": {"precursor": 10, "inhibitor": 100}}, "surfaces": {"Cu(111)": {"is": "bare Cu(111)", "work_function_eV": {"r²SCAN+rVV10": 4.93}}, "SiO₂": {"is": "amorphous SiO₂ with 4.1 OH per nm²", "note": "This is one patch of 1.5 nm² of one glass, whose sites differ from each other and from other patches'. It has strained small rings, and hollows about 5 Å deep.", "slab's_band_edges_from_the_vacuum_eV": {"r²SCAN+rVV10": {"highest_filled": -8.15, "lowest_empty": -1.93}, "HSE06-D3(BJ)": {"highest_filled": -9.09, "lowest_empty": -1.75}}}}, "precursor_on_the_clean_surfaces": {"Cu(111)": {"cell": "0.88 nm², 64 atoms before the gas, 4×4 k-points and 510 eV", "whole_molecule": {"held_by": "4 bonds between its Hf and the face's Cu and 3 bonds between its Cl and the face's Cu", "shortest_distances_Å": {"its Hf to the face's Cu": 2.51, "its Cl to the face's Cu": 2.43}, "its_most_stretched_bond": "Hf–Cl, by 8%", "bader_charge_of_the_bound_molecule_e": -0.3, "binding_energy_eV": {"r²SCAN+rVV10": -1.24, "rev-vdW-DF2": -0.72, "optB88-vdW": -0.78, "spread": "0.52 eV (42%)"}, "vibrations": "calculated", "desorption": {"log10_prefactor_per_second_at_250_C": 16.5, "log10_rate_constant_per_second": {"r²SCAN+rVV10": [3.0, 5.6, 7.4], "rev-vdW-DF2": [9.2, 10.6, 11.6], "optB88-vdW": [8.5, 10.1, 11.1], "spread": [6.2, 5.0, 4.2]}}}, "fastest_reaction_by_r²SCAN+rVV10_at_250_C": {"equation": "HfCl₄ → HfCl₃* + Cl*", "doubts": ["Some of these results are doubtful; see the notes after them."], "sort": "scission of its Hf–Cl bond", "lengths_at_its_top_Å": {"Hf–Cl, parting": 2.95}, "bader_charge_of_the_gas's_atoms_at_its_end_e": -0.21, "reaction_energy_eV": {"r²SCAN+rVV10": -1.19, "rev-vdW-DF2": -0.71, "optB88-vdW": -0.77, "spread": "0.48 eV (40%)"}, "vibrations": "calculated", "log10_prefactor_per_second_at_250_C": 12.8, "notes_on_the_results": {"doubts": ["By r²SCAN+rVV10 at 250 °C its product mostly falls back, so its rate rests on the assumed further step, and would be higher if that is quicker, as when its parts move apart on the metal or one of them desorbs."]}}}, "SiO₂": {"cell": "1.45 nm², 101 atoms before the gas, 1×1 k-points and 540 eV", "whole_molecule": {"held_by": "2 bonds between its Hf and the face's O and 2 hydrogen bonds between its Cl and the face's H", "shortest_distances_Å": {"its Hf to the face's O": 2.32, "its Cl to the face's H": 2.36}, "its_most_stretched_bond": "Hf–Cl, by 6%", "bader_charge_of_the_bound_molecule_e": -0.04, "binding_energy_eV": {"r²SCAN+rVV10": -1.32, "rev-vdW-DF2": -1.03, "optB88-vdW": -1.28, "HSE06-D3(BJ)": -1.36, "ωB97M-V": -1.44, "spread": "0.41 eV (31%)"}, "vibrations": "calculated", "desorption": {"log10_prefactor_per_second_at_250_C": 17.4, "log10_rate_constant_per_second": {"r²SCAN+rVV10": [3.0, 5.7, 7.6], "rev-vdW-DF2": [6.4, 8.5, 9.9], "optB88-vdW": [3.5, 6.2, 8.0], "HSE06-D3(BJ)": [2.5, 5.4, 7.3], "ωB97M-V": [1.6, 4.6, 6.7], "spread": [4.8, 3.9, 3.2]}}}, "fastest_reaction_by_r²SCAN+rVV10_at_250_C": {"equation": "O–H* + HfCl₄ → O–HfCl₃* + HCl", "sort": "exchange of its Cl with the face's O–H", "lengths_at_its_top_Å": {"O–H, parting": 1.39, "H–Cl, forming": 1.43, "Hf–O, forming": 2.1}, "reaction_energy_with_the_by_product_in_the_gas_eV": {"r²SCAN+rVV10": -0.56, "rev-vdW-DF2": -0.43, "optB88-vdW": -0.59, "HSE06-D3(BJ)": -0.66, "ωB97M-V": -0.67, "spread": "0.24 eV (43%)"}, "desorption_barrier_of_the_by_product_eV": {"r²SCAN+rVV10": 0.5, "rev-vdW-DF2": 0.4, "optB88-vdW": 0.49, "HSE06-D3(BJ)": 0.43, "ωB97M-V": 0.49, "spread": "0.10 eV (20%)"}, "vibrations": "calculated", "log10_prefactor_per_second_at_250_C": 12.5}}}, "inhibitor_on_the_clean_surfaces": {"Cu(111)": {"cell": "0.88 nm², 64 atoms before the gas, 4×4 k-points and 570 eV", "whole_molecule": {"held_by": "1 bond between its S and the face's Cu", "shortest_distances_Å": {"its S to the face's Cu": 2.34}, "bader_charge_of_the_bound_molecule_e": 0.04, "binding_energy_eV": {"r²SCAN+rVV10": -0.97, "rev-vdW-DF2": -0.74, "optB88-vdW": -0.83, "spread": "0.23 eV (24%)"}, "vibrations": "calculated", "desorption": {"log10_prefactor_per_second_at_250_C": 17.5, "log10_rate_constant_per_second": {"r²SCAN+rVV10": [7.0, 9.0, 10.4], "rev-vdW-DF2": [9.7, 11.2, 12.2], "optB88-vdW": [8.7, 10.4, 11.5], "spread": [2.7, 2.2, 1.8]}}}, "fastest_reaction_by_r²SCAN+rVV10_at_250_C": {"equation": "CF₃C₂H₄SH → C₃H₄F₃S* + H*, by S–H scission", "doubts": ["Some of these results are doubtful; see the notes after them."], "sort": "scission of its S–H bond", "lengths_at_its_top_Å": {"S–H, parting": 1.67}, "bader_charge_of_the_gas's_atoms_at_its_end_e": -0.71, "vibrations": "calculated", "log10_prefactor_per_second_at_250_C": 13.0, "notes_on_the_results": {"doubts": ["By r²SCAN+rVV10 at 250 °C its H could return within a second, so its rate holds only if that H is carried off.", "Its reaction energy is that of a lower form of the product, to which no way was calculated."]}}, "other_reactions": [{"equation": "CF₃C₂H₄SH → C₃H₄F₃S* + H*, by C–H scission", "doubts": ["Some of these results are doubtful; see the notes after them."], "notes_on_the_results": {"doubts": ["Its reaction energy is that of a lower form of the product, to which no way was calculated."]}}]}, "SiO₂": {"cell": "1.45 nm², 101 atoms before the gas, 1×1 k-points and 570 eV", "whole_molecule": {"held_by": "1 hydrogen bond between its S and the face's H and 1 hydrogen bond between its F and the face's H", "shortest_distances_Å": {"its S to the face's H": 2.38, "its F to the face's H": 2.13}, "bader_charge_of_the_bound_molecule_e": 0.02, "binding_energy_eV": {"r²SCAN+rVV10": -0.82, "rev-vdW-DF2": -0.69, "optB88-vdW": -0.95, "HSE06-D3(BJ)": -0.76, "ωB97M-V": -0.84, "spread": "0.26 eV (32%)"}, "vibrations": "calculated", "desorption": {"log10_prefactor_per_second_at_250_C": 17.4, "log10_rate_constant_per_second": {"r²SCAN+rVV10": [8.9, 10.6, 11.6], "rev-vdW-DF2": [10.5, 11.8, 12.7], "optB88-vdW": [7.3, 9.2, 10.5], "HSE06-D3(BJ)": [9.6, 11.1, 12.1], "ωB97M-V": [8.7, 10.4, 11.5], "spread": [3.2, 2.6, 2.2]}}}, "fastest_reaction_by_r²SCAN+rVV10_at_250_C": {"equation": "OH* + CF₃C₂H₄SH → C₃H₄F₃S* + H₂O", "doubts": ["Some of these results are doubtful; see the notes after them."], "sort": "condensation of its S–H with the face's O–H group", "lengths_at_its_top_Å": {"S–H, parting": 2.26, "Si–O, parting": 1.97, "H–O, forming": 0.97, "Si–S, forming": 2.3}, "reaction_energy_with_the_by_product_in_the_gas_eV": {"r²SCAN+rVV10": 0.35, "rev-vdW-DF2": 0.34, "optB88-vdW": 0.17, "HSE06-D3(BJ)": 0.29, "ωB97M-V": 0.3, "spread": "0.18 eV (51%)"}, "desorption_barrier_of_the_by_product_eV": {"r²SCAN+rVV10": 0.22, "rev-vdW-DF2": 0.07, "optB88-vdW": 0.15, "HSE06-D3(BJ)": 0.08, "ωB97M-V": 0.18, "spread": "0.15 eV (68%)"}, "vibrations": "calculated and estimated", "log10_prefactor_per_second_at_250_C": 12.0, "notes_on_the_results": {"doubts": ["Its top has no imaginary vibration among the atoms that were moved, so it's very flat, or needs more of the face to move."]}}, "other_reactions": [{"equation": "CF₃C₂H₄SH → C₃H₄F₃S* + H*, by S–H scission, opening one of the face's Si–O bonds", "notes_on_the_results": {"doubts": ["At 250 °C its product mostly falls back.", "A path with a saddle 0.16 eV lower was passed over, for its poorer product or its other stages."]}}]}}, "inhibitor_layers": {"Cu(111)": {"form": "a layer of C₃H₄SF₃ from CF₃C₂H₄SH, held by S–Cu bonds (CF₃C₂H₄SH → C₃H₄SF₃* + ½ H₂)", "molecules_in_the_cell": 9, "molecules_per_nm2": 6.1, "height_Å": 6.8, "bonds_to_the_face": {"S–Cu": {"for_each_molecule": 3.0, "mean_Å": 2.3}}, "share_of_the_face_hidden_from_above": 1.0, "widest_opening_from_above_Å": 0.0, "widest_opening_with_one_missing_Å": 2.7, "energy_of_adding_the_first_eV": {"r²SCAN+rVV10": -1.41, "rev-vdW-DF2": -1.08, "optB88-vdW": -1.13, "spread": "0.33 eV (23%)"}, "loss_by_heat": {"equation": "C₃H₄F₃S* → C₃H₄F₃* + S*", "doubts": ["Some of these results are doubtful; see the notes after them."], "reaction_energy_eV": {"r²SCAN+rVV10": 1.34, "rev-vdW-DF2": 1.24, "optB88-vdW": 1.19, "spread": "0.15 eV (11%)"}, "vibrations": "calculated and estimated", "log10_rate_of_crossing_its_top_per_molecule_per_second": {"r²SCAN+rVV10": [-4.9, -1.5, 0.8], "rev-vdW-DF2": [-3.5, -0.4, 1.8], "optB88-vdW": [-3.2, -0.1, 2.0], "spread": [1.7, 1.4, 1.2]}, "notes_on_the_results": {"doubts": ["By r²SCAN+rVV10 at 250 °C its product mostly falls back, so its rate of crossing is an upper limit on its decomposing by this path.", "In C₃H₄F₃S* → C₃H₄F₃* + S* nothing was followed to the gas. Its products lie where the path ended, which may be far above their lowest places. So the molecule may decompose nearly as fast as it crosses that top."]}}}, "SiO₂": {"form": "a layer of C₃H₄SF₃ from CF₃C₂H₄SH, held by S–Si bonds, in place of some of the face's OH (CF₃C₂H₄SH + OH* → C₃H₄SF₃* + H₂O)", "molecules_in_the_cell": 5, "molecules_per_nm2": 3.4, "height_Å": 3.6, "bonds_to_the_face": {"S–Si": {"for_each_molecule": 1.0, "mean_Å": 2.11}}, "share_of_the_face_hidden_from_above": 0.9, "widest_opening_from_above_Å": 1.9, "widest_opening_with_one_missing_Å": 3.1, "face's_protons_left_in_the_cell": {"O–H": 1}, "energy_of_adding_the_first_eV": {"r²SCAN+rVV10": 0.26, "rev-vdW-DF2": 0.23, "optB88-vdW": 0.1, "HSE06-D3(BJ)": 0.14, "ωB97M-V": 0.24, "spread": "0.16 eV (62%)"}, "notes_on_the_results": {"doubts": ["By r²SCAN+rVV10 this form wouldn't be taken up in 100 s at 100 Pa and then stay for a second, between 100 and 300 °C, so the layer may not form.", "At 200 °C, with the inhibitor at 100 Pa and what it gives off at 0.1 Pa, this layer's free energy is about 2.0 eV a cell above that of the clean face, by r²SCAN+rVV10 and a lone molecule's thermal terms. So it would fill only with more of the inhibitor, or less of that gas."]}}}, "precursor_on_a_full_layer": {"Cu(111)": {"note": "These take the layer as given, though r²SCAN+rVV10 doesn't show it to stay at 350 °C.", "cell": "1.48 nm², with 207 atoms in the slab and its layer, 2×2 k-points and a cutoff of 570 eV", "whole_molecule": {"held_by": "no bond or hydrogen bond, going by distances", "shortest_distances_Å": {"its Cl to an inhibitor's F": 3.26}, "height_of_its_Hf_above_the_undisturbed_layer's_highest_heavy_atom_Å": 3.1, "bader_charge_of_the_bound_molecule_e": 0.03, "binding_energy_eV": {"r²SCAN+rVV10": -0.34, "rev-vdW-DF2": -0.29, "optB88-vdW": -0.49, "spread": "0.20 eV (59%)"}, "vibrations": "estimated", "desorption": {"log10_rate_constant_per_second": {"r²SCAN+rVV10": ["at once", "at once", "at once"], "rev-vdW-DF2": ["at once", "at once", "at once"], "optB88-vdW": [12.0, 12.9, "at once"]}}}, "other_reactions": [{"equation": "HfCl₄ → HfCl₃* + Cl*", "doubts": ["Its way in between the inhibitors wasn't followed all the way from the gas, and may have a higher point.", "Some of these results are doubtful; see the notes after them."], "r²SCAN+rVV10": {"reaction_energy_eV": 2.68}, "notes_on_the_results": {"doubts": ["At 250 °C its product mostly falls back.", "Its saddle wasn't followed down to the reactants and the products.", "The search drew one of the face's own Cu atoms 2.1 Å up, and the energies include that. No barrier to that was calculated.", "The search drew one of the face's own Cu atoms 2.1 Å up in the products, and the energies include that. No barrier to that was calculated."]}}]}, "SiO₂": "It wasn't calculated, since this layer isn't shown to stay at any of these temperatures, by any of the methods."}, "precursor_on_a_layer_with_one_molecule_missing": {"Cu(111)": {"note": "These take the layer as given, though r²SCAN+rVV10 doesn't show it to stay at 350 °C.", "cell": "1.48 nm², with 196 atoms in the slab and its layer, 2×2 k-points and a cutoff of 570 eV", "whole_molecule": {"held_by": "no bond or hydrogen bond, going by distances", "shortest_distances_Å": {"its Cl to an inhibitor's H": 2.79}, "height_of_its_Hf_above_the_undisturbed_layer's_highest_heavy_atom_Å": 1.9, "bader_charge_of_the_bound_molecule_e": 0.04, "binding_energy_eV": {"r²SCAN+rVV10": -0.44, "rev-vdW-DF2": -0.35, "optB88-vdW": -0.57, "spread": "0.22 eV (50%)"}, "vibrations": "estimated", "desorption": {"log10_rate_constant_per_second": {"r²SCAN+rVV10": [12.5, "at once", "at once"], "rev-vdW-DF2": ["at once", "at once", "at once"], "optB88-vdW": [11.1, 12.1, 12.8]}}}, "other_reactions": [{"equation": "HfCl₄ → HfCl₃* + Cl*", "doubts": ["Some of these results are doubtful; see the notes after them."], "r²SCAN+rVV10": {"reaction_energy_eV": 0.88}, "notes_on_the_results": {"doubts": ["At 250 °C its product mostly falls back.", "The search met a form of the layer that lies 0.17 eV below the one that it was given, and its energies count from that.", "The search moved inhibitors by up to 2.9 Å across the face, and the energies include that. No barrier to those moves was calculated, so the layer may block more than this shows."]}}], "notes_on_the_results": {"doubts": ["The search met a form of the layer that lies 0.17 eV below the one that it was given, and its energies count from that."]}}, "SiO₂": "It wasn't calculated, since this layer isn't shown to stay at any of these temperatures, by any of the methods."}, "comparison": {"about": "These are calculated steps on ideal slabs, and no forecast of whether or where a film grows, even where the methods agree. A rule that we built on such steps called 22 of 50 published cases of selective deposition rightly (44%), where always saying “no selectivity” gets 25. What follows comes from the same states as the rates above. The precursor's uptake is how often an empty site gains it for at least a second. Where the bound molecule stays that long, every collision is assumed to count, less any that a calculated saddle before that state turns back. Otherwise it's the collisions times the chance of its likeliest reaction that leaves its central atom there. It has a range where a product can fall back or carry that atom off, or where the whole molecule, if it ignored its neighbours, would fill most sites but leaves within a second, as the further step that uses that state up takes a second or no time. Where r²SCAN+rVV10 has a by-product leave within that second, its calculated exit is the further step, and gives no range. By our own criterion the inhibitor stays where a lone molecule takes the layer's form within 100 s at 100 Pa, and then can't return to the gas within a second. A form that loses an H to a metal, or an acidic one to a bare metallic nitride's N or a metal's adsorbed O (whose hop to the metal is assumed), stays instead unless it's over 0.2 eV uphill in free energy, with that H adsorbed or gone as H₂ at 0.1 Pa, and always where we lack the H's energy. The layer is then taken to be complete, unless heat removes one of its molecules, or takes one over the top of a scission on a metal (other than a β hydrogen's), within a second, which may only thin it, and the precursor then has no rate. Nor has it where a form that wouldn't last crosses such a top, or loses one of two fragments other than H, sooner than it returns to the gas. Otherwise, where no form stays the surface is taken to be clean, though a few molecules may still break there, and where only another form does, whose layer wasn't calculated, the precursor has no rate. A layer is full by our own cut-off on what a further molecule gains, and a missing molecule's site is as it was before the inhibitor came. Further bonds, cross-links and reactions of a molecule's leftover ligands are left out, and only a few sorts of loss were searched. A form that has given off a by-product is assumed not to return, though on a hydroxylated oxide it might, by taking a neighbouring OH's proton.", "the_inhibitor's_fate": {"Cu(111)": {"r²SCAN+rVV10": ["stays", "stays", "may decompose"], "rev-vdW-DF2": ["stays unless it decomposes", "stays unless it decomposes", "thins or decomposes"], "optB88-vdW": ["stays", "stays unless it decomposes", "thins or decomposes"]}, "SiO₂": {"r²SCAN+rVV10": ["reacts too slowly to stay", "reacts too slowly to stay", "reacts too slowly to stay"], "rev-vdW-DF2": ["reacts too slowly to stay", "reacts too slowly to stay", "reacts too slowly to stay"], "optB88-vdW": ["reacts too slowly to stay", "reacts too slowly to stay", "reacts too slowly to stay"], "HSE06-D3(BJ)": ["reacts too slowly to stay", "reacts too slowly to stay", "reacts too slowly to stay"], "ωB97M-V": ["reacts too slowly to stay", "reacts too slowly to stay", "reacts too slowly to stay"]}}, "log10_of_the_precursor's_uptake_on_Cu(111)_over_that_on_SiO₂": {"without the inhibitor": {"r²SCAN+rVV10": ["-3.0 to 0.0", "-5.5 to 0.0", "-7.1 to 0.0"], "rev-vdW-DF2": ["-8.7 to 0.1", "-9.8 to 0.4", "-10.1 to 0.9"], "optB88-vdW": ["-8.1 to 0.0", "-9.6 to 0.0", "-10.5 to 0.0"], "spread": [5.7, 4.3, 3.4]}}, "at_250_C": {"the inhibitor": "By r²SCAN+rVV10, on Cu(111) the inhibitor stays, and on SiO₂ it reacts too slowly to stay. On Cu(111) the layer's form lasts only if the H that it loses is carried off. On Cu(111) heat breaks up a better-held molecule of the layer in very roughly 10^1 s (C₃H₄F₃S* → C₃H₄F₃* + S*, +1.3 eV), though its fragments lie so high, where its path ended, that they would nearly always rejoin. What that leaves can differ from the calculated gap. On Cu(111) no rate is given for the layer's loss by H₂O.", "without the inhibitor": "By r²SCAN+rVV10, on Cu(111) the precursor is taken up by reacting (HfCl₄ → HfCl₃* + Cl*), at about 10^-1 s⁻¹, or at about 10^4 s⁻¹ if that product, which can fall back, is used up at once. On SiO₂ the precursor is taken up by reacting (O–H* + HfCl₄ → O–HfCl₃* + HCl), at about 10^4 s⁻¹. Its calculated uptake is left undecided between the two by all 3 methods."}}, "run_times": {"about": "Measured hours of all the calculations that this pair draws on, most of which other records share. A card is a GPU.", "programs": ["dft", "dft", "PET-MAD-S 1.6.0", "dft-python", "simple-dftd3 1.7"], "r²SCAN+rVV10": {"core_hours": 1404.14}, "rev-vdW-DF2": {"core_hours": 260.68}, "optB88-vdW": {"core_hours": 285.3}, "HSE06-D3(BJ)": {"core_hours": 34.02, "card_hours": 0.03}, "ωB97M-V": {"core_hours": 64.0, "card_hours": 0.06}, "searches, and other runs": {"core_hours": 683.26, "card_hours": 0.26}}}